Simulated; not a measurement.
{"guest": "O", "face": "Ni(111)", "about": "O on the face and between the atoms under it. That bears on whether it gathers at the face of a growing film of Ni, or is buried in it.", "coverage": "1 O atom in the cell, or 2.1 on each nm²", "method": "Plane-wave PAW DFT in VASP 6.6.1, with its usual datasets at 450 eV. rev-vdW-DF2 made the structures, from the proposals of the learned potential PET-MAD. RPBE, BEEF-vdW and r²SCAN+rVV10 are single points on those, with all lengths scaled to each one's own lattice. The face is an ideal one, in a small cell with no other defect, and energies are electronic unless they say otherwise. The slab is Ni54, 10.1 Å thick with its lowest 18 atoms held, in a cell of 0.48 nm² by 23.6 Å. Its k-mesh is 3×3 for structures and 5×5 for energies, which are extrapolated from a Gaussian smearing of 0.2 eV, and have a dipole correction. The slab is a ferromagnet in every run, and rev-vdW-DF2's nonlocal term has its form for spin. Against rev-vdW-DF2's, lengths are +1.8% in RPBE, +1.2% in BEEF-vdW, -0.6% in r²SCAN+rVV10. A depth is measured from the surface that a ball of radius 4 Å traces as it rolls over the film's nuclei. An atom is on the face where that is negative, shallow down to 2.15 Å, and deep from there to 4.3 Å.", "search": "PET-MAD relaxed 63 starts of the atom, on the face and under it, and found 9 minima that leave the other atoms on their sites. DFT relaxed the lowest few of each zone. A zone's state is the lowest that ended there. Any structure in which whole planes of the film had slid was set aside, even if lower, since these values are for the unfaulted film. PET-MAD then tried 21 bands between near minima, and 48 pushes of the atom. A top is the highest saddle that DFT converged on the lowest route that was found between two states, and was followed down on both sides. A route may begin at any site on the face whose depth is less than −0.8 Å, since moves along the face are taken to be easier. A lower state or route may exist, and a hop this near the face needn't have the bulk's barrier.", "known_errors": ["Our check against measurements, mostly quoted ones, had only lone atoms in pure metals, with no halogen and only two on a lattice site. It added the interstitials' zero-point energies. For the deepest H's energy against the enthalpy of solution in the bulk, in 14 cases (H), rev-vdW-DF2 was off by a mean 0.11 eV (24% of their mean size), and by 21% in the changes between them, which met our mark. The first figure is 42% in RPBE, 52% in BEEF-vdW and 23% in r²SCAN+rVV10. For the face's state against the deepest, beside the enthalpy of segregation, in 15 cases (C, S, Si and H), rev-vdW-DF2 was off by a mean 0.29 eV (23% of their mean size), and by 56% in the changes between them, which missed our mark. The first figure is 25% in RPBE, 25% in BEEF-vdW and 30% in r²SCAN+rVV10. Those on a lattice site were off by 0.70 eV (50%) and 0.75 eV (79%), against measurements that we had marked beforehand as weak.", "For the barriers against measured ones, most of which are of diffusion in the bulk and were set beside the inner hop's, in 15 cases (C, H, N and O), rev-vdW-DF2 was off by a mean 0.24 eV (18% of their mean size), and by 34% in the changes between them, which missed our mark. The first figure is 17% in RPBE, 19% in BEEF-vdW and 19% in r²SCAN+rVV10.", "In random samples, the differences between a case's states and tops moved by a mean 0.01 eV (1% of their mean size) and at most 0.10 eV, in 174 cases, with two more k-points each way in rev-vdW-DF2. Lone atoms' formation energies then moved by a mean 0.01 eV (1% of their mean size) and at most 0.14 eV, in 171 cases. The Bader charges' grid wasn't tested.", "Our DFT code, a second code with its own datasets, differed on the energies between states and tops by a mean 0.02 eV (1% of their mean size) and at most 0.14 eV, in 122 cases, and in r²SCAN+rVV10 by a mean 0.02 eV (1% of their mean size) and at most 0.15 eV, in 122 cases. It didn't repeat the formation energies.", "On lattice sites, a larger slab moved those differences in rev-vdW-DF2 by a mean 0.11 eV (13% of their mean size) and at most 0.53 eV, in 18 cases, and the formation energies by a mean 0.09 eV (5% of their mean size) and at most 0.59 eV, in 20 cases.", "Between the atoms, a larger slab moved those differences in rev-vdW-DF2 by a mean 0.08 eV (4% of their mean size) and at most 0.37 eV, in 9 cases, and the formation energies by a mean 0.05 eV (4% of their mean size) and at most 0.20 eV, in 9 cases.", "With three times the starts, on the same potential, 1 of 119 states and 1 of 15 tops were new or over 0.05 eV lower."], "states": {"on the face": {"formation_energy_eV": {"from": "H2O less H2, in the gas", "rev-vdW-DF2": -0.11, "RPBE": 0.27, "BEEF-vdW": 0.11, "r²SCAN+rVV10": -0.12, "range": "0.39 eV, 256% of their mean size", "signs": "differ"}, "in_rev-vdW-DF2": {"depth_Å": -1.34, "height_over_the_clean_face's_outermost_atoms_Å": 1.18, "nearest_neighbours_Å": {"Ni": [1.83, 1.83, 1.83]}, "bader_charge_e": -0.81, "largest_move_of_a_film_atom_Å": 0.1, "strain_energy_of_the_film_without_its_guests_on_the_structures_mesh_eV": 0.11, "change_of_the_cell's_moment_μB": -0.3, "wavenumbers_cm-1": "399 400 490", "it_and_its_neighbours_Å": "O 0.00 0.00 1.18; Ni 0.00 -1.46 0.09; Ni 1.27 0.73 0.09; Ni -1.27 0.73 0.09"}}, "shallow": {"formation_energy_eV": {"from": "H2O less H2, in the gas", "rev-vdW-DF2": 2.25, "RPBE": 2.73, "BEEF-vdW": 2.45, "r²SCAN+rVV10": 2.43, "range": "0.48 eV, 19% of their mean size", "signs": "agree"}, "energy_over_that_on_the_face_eV": {"rev-vdW-DF2": 2.35, "RPBE": 2.46, "BEEF-vdW": 2.34, "r²SCAN+rVV10": 2.55, "range": "0.21 eV, 9% of their mean size", "signs": "agree"}, "in_rev-vdW-DF2": {"depth_Å": 0.52, "height_over_the_clean_face's_outermost_atoms_Å": -0.62, "nearest_neighbours_Å": {"Ni": [1.83, 1.83, 1.83, 2.02, 2.02, 2.03]}, "bader_charge_e": -0.98, "largest_move_of_a_film_atom_Å": 0.3, "strain_energy_of_the_film_without_its_guests_on_the_structures_mesh_eV": 0.96, "change_of_the_cell's_moment_μB": -0.4, "wavenumbers_cm-1": "333 458 459", "it_and_its_neighbours_Å": "O 0.00 0.00 -0.62; Ni -1.40 0.81 0.23; Ni 1.41 0.80 0.22; Ni 0.01 -1.63 0.22; Ni 0.01 1.47 -2.01; Ni -1.27 -0.74 -2.01; Ni 1.28 -0.74 -2.01"}}, "deep": {"formation_energy_eV": {"from": "H2O less H2, in the gas", "rev-vdW-DF2": 2.74, "RPBE": 3.18, "BEEF-vdW": 2.91, "r²SCAN+rVV10": 2.89, "range": "0.44 eV, 15% of their mean size", "signs": "agree"}, "energy_over_that_on_the_face_eV": {"rev-vdW-DF2": 2.84, "RPBE": 2.91, "BEEF-vdW": 2.81, "r²SCAN+rVV10": 3.01, "range": "0.20 eV, 7% of their mean size", "signs": "agree"}, "in_rev-vdW-DF2": {"depth_Å": 2.99, "height_over_the_clean_face's_outermost_atoms_Å": -2.93, "nearest_neighbours_Å": {"Ni": [1.89, 1.89, 1.89, 1.9, 1.9, 1.9]}, "bader_charge_e": -0.98, "largest_move_of_a_film_atom_Å": 0.22, "strain_energy_of_the_film_without_its_guests_on_the_structures_mesh_eV": 0.83, "change_of_the_cell's_moment_μB": 0.0, "wavenumbers_cm-1": "442 443 466", "it_and_its_neighbours_Å": "O 0.00 0.00 -2.93; Ni 0.00 1.52 -4.06; Ni 1.32 -0.76 -4.06; Ni -1.32 -0.76 -4.06; Ni 1.32 0.76 -1.80; Ni 0.00 -1.52 -1.80; Ni -1.32 0.76 -1.80"}}}, "barriers": {"rates": "By transition-state theory for one atom, at kT/h over the highest in free energy of the top and the two states, with no tunnelling or count of equivalent paths. Only that atom vibrates, harmonically and as in rev-vdW-DF2, with modes under 50 cm⁻¹ raised to that. At a top it has the two modes across its own motion.", "°C": [200, 300, 400], "from the face to the shallow state": "Unknown, which doesn't show that it's high. The search hadn't ended after 44 DFT calculations.", "from the shallow state to the deep state": {"route": "PET-MAD's route has 2 saddles, of which DFT tried the highest 2.", "inward": {"barrier_eV": {"rev-vdW-DF2": 1.74, "RPBE": 1.56, "BEEF-vdW": 1.62, "r²SCAN+rVV10": 1.65, "range": "0.18 eV, 11% of their mean size"}, "rev-vdW-DF2_zero_point_change_to_the_top_eV": 0.01, "rev-vdW-DF2_prefactor_at_300_°C_per_s": "4.7e+12", "log10_rate_constant_per_s": {"rev-vdW-DF2": [-5.9, -2.7, -0.4], "RPBE": [-4.0, -1.1, 0.9], "BEEF-vdW": [-4.6, -1.6, 0.5], "r²SCAN+rVV10": [-5.0, -1.9, 0.2], "range": [1.9, 1.6, 1.3]}}, "outward": {"barrier_eV": {"rev-vdW-DF2": 1.25, "RPBE": 1.11, "BEEF-vdW": 1.15, "r²SCAN+rVV10": 1.19, "range": "0.14 eV, 12% of their mean size"}, "rev-vdW-DF2_zero_point_change_to_the_top_eV": 0.0, "rev-vdW-DF2_prefactor_at_300_°C_per_s": "5.5e+12", "log10_rate_constant_per_s": {"rev-vdW-DF2": [-0.6, 1.7, 3.4], "RPBE": [0.9, 3.0, 4.4], "BEEF-vdW": [0.4, 2.6, 4.1], "r²SCAN+rVV10": [0.0, 2.2, 3.8], "range": [1.5, 1.3, 1.0]}}, "top_in_rev-vdW-DF2": {"depth_Å": 1.63, "height_over_the_clean_face's_outermost_atoms_Å": -1.8, "nearest_neighbours_Å": {"Ni": [1.73, 1.73, 1.73]}, "bader_charge_e": -0.9, "largest_move_of_a_film_atom_Å": 0.29, "strain_energy_of_the_film_without_its_guests_on_the_structures_mesh_eV": 1.53, "change_of_the_cell's_moment_μB": -0.9, "wavenumbers_cm-1": "686 690", "it_and_its_neighbours_Å": "O 0.00 0.00 -1.80; Ni -1.49 -0.86 -1.99; Ni 1.49 -0.86 -1.99; Ni 0.00 1.72 -1.99"}, "minima_on_its_two_sides_in_rev-vdW-DF2": {"outer": {"is": "shallow", "depth_Å": 0.52, "eV_against_the_top_on_the_structures_mesh": -1.68}, "inner": {"is": "deep", "depth_Å": 2.48, "eV_against_the_top_on_the_structures_mesh": -0.97}}}}, "run_times": ["rev-vdW-DF2 single points on a crystal at several volumes in VASP (1 atoms): 356 s on 16 vCPUs (AMD EPYC).", "RPBE single points on a crystal at several volumes in VASP (1 atoms): 41 s on 16 vCPUs (AMD EPYC).", "BEEF-vdW single points on a crystal at several volumes in VASP (1 atoms): 380 s on 16 vCPUs (AMD EPYC).", "r²SCAN+rVV10 single points on a crystal at several volumes in VASP (1 atoms): 106 s on 16 vCPUs (AMD EPYC).", "a search with the learned potential PET-MAD, 5 runs (54 to 55 atoms): 3 to 2,541 s each on 16 vCPUs (AMD EPYC).", "rev-vdW-DF2 relaxation of a slab in VASP, with the learned potential PET-MAD choosing the steps, 9 runs (54 to 55 atoms): 1,424 to 3,141 s each on 16 vCPUs (AMD EPYC, Intel Xeon).", "rev-vdW-DF2 single point on a slab in VASP, with Bader's charges by critic2, 5 runs (54 to 55 atoms): 1,716 to 5,174 s each on 16 vCPUs (AMD EPYC, Intel Xeon).", "RPBE, BEEF-vdW and r²SCAN+rVV10 single points on a slab in VASP, 5 runs (54 to 55 atoms): 6,145 to 14,018 s each on 16 vCPUs (AMD EPYC).", "rev-vdW-DF2 test for spin, force constants of a guest, and single point without it in VASP, 4 runs (55 atoms): 2,381 to 4,737 s each on 16 vCPUs (AMD EPYC).", "rev-vdW-DF2 band between two minima in VASP, with the learned potential PET-MAD choosing the steps (55 atoms): 29,211 s on 32 vCPUs (Intel Xeon).", "rev-vdW-DF2 search for a saddle in VASP, with the learned potential PET-MAD choosing the steps, 2 runs (55 atoms): 3,451 to 4,982 s each on 16 vCPUs (AMD EPYC).", "rev-vdW-DF2 relaxations from a saddle's two sides in VASP, with the learned potential PET-MAD choosing the steps (55 atoms): 6,097 s on 16 vCPUs (Intel Xeon).", "rev-vdW-DF2 relaxation of a molecule, and its single points in four functionals, in VASP, 2 runs (2 to 3 atoms): 132 to 209 s each on 16 vCPUs (AMD EPYC)."]}